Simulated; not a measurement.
{"fragment": "Ti(HCl)N", "formula": "TiHNCl", "face": "TiN(100)", "about": "Part of a network of reactions for the thermal atomic layer deposition of TiN on itself. The slab was cut from the crystal at rev-vdW-DF2's lattice (a = 4.230 Å), and is 6.4 Å thick, with its lowest 50% of atoms held and N and Ti outermost. In rev-vdW-DF2 it had the lowest surface energy of 6 endings with the film's own formula, of 6 low-index faces that aren't polar, each in its smallest cell. In rev-vdW-DF2's tests of this slab with Cl, CO and an adatom, a finer k-mesh than the energies' moved an energy of adsorption by up to 0.03 eV (1.4%), a wider cell (where the site was the same) by 0.010 eV (0.5%), and more held layers by 0.12 eV (6.2%), where the percentages are of those energies' mean size. Its low work function can bring the program's warning of density in the vacuum, but 7.5 Å more vacuum moved the energies of NH₃, NH₂ and Br by under 0.001 eV (0.1% of their binding). Vibrations are taken on a rigid slab, so by the reduced mass the stretch of a bond to one of its N, other than H's, can be a quarter or more too low.", "method": "Plane-wave PAW DFT. rev-vdW-DF2 made the structures and vibrations, from starts that learned potentials proposed, and r²SCAN+rVV10, optB88-vdW and RPBE are single points on those structures. optB88-vdW is close kin to rev-vdW-DF2, so their agreement shows little, and RPBE has no dispersion, so it binds large fragments too weakly. A star marks what is adsorbed. Each fragment is alone in its cell on a clean face, where a film that grows is crowded and rough. Energies are electronic, with no zero-point energy unless they say so. The slab is Ti48N48, with its lowest 48 atoms held, in a cell of 1.07 nm² by 25 Å, with a dipole correction. Its k-mesh is 2×2 shifted for structures and 3×3 for energies, which are extrapolated from a Gaussian smearing of 0.2 eV. Each energy had a search for lower electronic states. rev-vdW-DF2's also tested for a magnet, and the other methods have spin only where it found one. Free molecules and solids were relaxed in rev-vdW-DF2 too, in cells and meshes of their own, and each method has one cutoff for them and the slab. Atoms count as bonded within 1.22 times the sum of their covalent radii plus 0.1 Å, and hollows of different stacking aren't told apart. Wavenumbers are with the slab held still, so by the reduced mass the stretch of a bond to one of its atoms is too low, by up to about half where that atom is much the lighter.", "search": "The learned potential PET-MAD relaxed 112 starts, which were made by docking it at random sites. It then tried 64 changes to the lowest. Another learned potential relaxed 144 more starts. DFT relaxed 1 of the proposed structures.", "known_errors": ["Against 9 binding energies of H, O and small molecules on Ru, Rh and Ir, derived from measurements, the mean absolute error was 0.33 eV (29% of the mean size) in rev-vdW-DF2, 0.49 (43%) in r²SCAN+rVV10, 0.33 (29%) in optB88-vdW and 0.29 (25%) in RPBE. In rev-vdW-DF2, all of them were too strong. RPBE's error is mostly that of NH₃ and two alkanes, which it binds too weakly or not at all. In rev-vdW-DF2, 7 differences between them of over 0.2 eV (0.61 on average) were 25% off, and 100% had the right sign. So rev-vdW-DF2 missed our pass mark (0.2 eV and 25%, with differences under 50% off and 85% right in sign). Trends between faces are barely tested. No measured case had a halogen, a precursor or a large ligand, or was on Mo or a compound.", "In all 26 whole reactions that were checked against tabulated enthalpies (of metal halides, carbonyls and RuO₄), all four methods put the way from the gaseous precursor to the film too far uphill, by a mean 1.6 to 1.9 eV a molecule (47% to 57% of the mean size). Their spread doesn't show this error, and how it's shared among the steps is unknown.", "A random 75 early fragments were searched again, about three times as hard and from another seed. In rev-vdW-DF2 that found a state over 0.1 eV lower (3% of a mean formation energy) in 6 of them, by at most 0.8 eV. The larger ones among them had had about 50 to 65 starts on PET-MAD, where later ones have 112."], "first_starts_that_became_something_else_on_PET-MAD": {"TiNCl* + H*": 70, "Ti(NH)Cl*": 28, "TiHNCl*": 10}, "outcome": "No minimum was found in which it stays whole. In rev-vdW-DF2 the lowest of its starts relaxed to TiHNCl*.", "run_times": ["a search for a fragment's poses with the learned potential PET-MAD (100 atoms): 940 s on 16 vCPUs (Intel Xeon).", "relaxations with a learned potential, and not DFT (100 atoms): 28 s on one shared H100.", "rev-vdW-DF2 relaxation of a slab, 2 runs (96 to 100 atoms): 72 to 408 s each on 16 vCPUs (AMD EPYC, Intel Xeon).", "rev-vdW-DF2 single point on a slab, with a search for lower electronic states, 2 runs (96 atoms): 53 to 339 s each on 16 vCPUs (AMD EPYC, Intel Xeon).", "r²SCAN+rVV10 single point on a slab, with a search for lower electronic states (96 atoms): 141 s on 16 vCPUs (AMD EPYC).", "optB88-vdW single point on a slab, with a search for lower electronic states (96 atoms): 53 s on 16 vCPUs (AMD EPYC).", "RPBE single point on a slab, with a search for lower electronic states (96 atoms): 125 s on 16 vCPUs (Intel Xeon)."]}